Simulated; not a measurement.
{"formula": "K4NiP2S8", "space_group": "P-1", "property": "relaxed structure and formation energy", "method": {"name": "r²SCAN+rVV10", "program": "dft"}, "notes": ["The hull is built from a list of measured and predicted phases of these elements, in the same method. Most of those were relaxed by a learned potential and then loosely by DFT, which in a few left the potential's cell as it was.", "In our tests the cohesive energies of 22 transition metals missed by 0.4 eV per atom on average, and a compound carries its elements' errors in proportion.", "A label such as K1 counts that element's sites, in the structure's order.", "Our list of phases has no other structure of this formula, so none was compared.", "The gap in r²SCAN+rVV10 is typically 20 to 30% too narrow, by our tests."], "structure": {"cell": {"a": 6.357, "b": 6.815, "c": 8.865, "alpha": 87.06, "beta": 79.28, "gamma": 83.51}, "sites": [["K", "2i", 0.2697, 0.7691, 0.5037], ["K", "2i", 0.2878, 0.3242, 0.1343], ["Ni", "1a", 0, 0, 0], ["P", "2i", 0.1666, 0.2613, 0.7355], ["S", "2i", 0.1434, 0.8078, 0.1704], ["S", "2i", 0.2287, 0.5203, 0.8071], ["S", "2i", 0.2298, 0.2471, 0.5042], ["S", "2i", 0.3135, 0.024, 0.8482]], "relaxed_in": "r²SCAN+rVV10", "before_relaxation": {"source": "a calculated one from the Open Quantum Materials Database", "space_group": "P-1", "cell": {"a": 6.435, "b": 6.931, "c": 8.997, "alpha": 86.53, "beta": 81.52, "gamma": 84.91}, "sites": [["K", "2i", 0.2542, 0.7818, 0.519], ["K", "2i", 0.2879, 0.3356, 0.1398], ["Ni", "1a", 0, 0, 0], ["P", "2i", 0.1704, 0.2643, 0.7417], ["S", "2i", 0.1347, 0.8128, 0.1767], ["S", "2i", 0.2245, 0.5233, 0.8141], ["S", "2i", 0.2398, 0.2532, 0.5145], ["S", "2i", 0.3108, 0.0342, 0.8626]]}}, "values": {"formation_energy_eV_per_atom": -0.985, "energy_above_hull_meV_per_atom": 5, "cohesive_energy_eV_per_atom": 3.67, "band_gap_eV": 1.51, "gap_is_direct": false, "least_direct_gap_eV": 1.52, "density_g_per_cm3": 2.36, "volume_Å3_per_atom": 24.98, "magnetic_order": "none", "dimensions_of_bonding": 3, "is_polar": false, "nearest_neighbours_Å": {"P–S": 2.01, "Ni–S": 2.21, "K–S": 3.09}, "neighbours": {"K1": "7 S at 3.09 to 3.66 Å [1 more S at 4.01 Å]", "K2": "8 S at 3.20 to 3.72 Å and 1 Ni at 3.41 Å [1 more S at 4.13 Å]", "Ni": "4 S at 2.21 Å [NiS₄ square, angles 87 to 93°]", "P": "4 S at 2.01 to 2.09 Å", "S1 and S4": "1 P at 2.08 to 2.09 Å, 1 Ni at 2.21 Å (P–S–Ni 88°) and 3 K at 3.19 to 3.72 Å", "S2": "1 P at 2.01 Å and 4 K at 3.09 to 3.50 Å", "S3": "1 P at 2.02 Å and 5 K at 3.16 to 3.59 Å"}, "shortest_distances_of_other_pairs_Å": {"K–P": 3.8}, "lowest_mixture_of_other_formulas": [{"formula": "K4P2S6", "space_group": "P2_1/c", "share_of_atoms": 0.8, "formation_energy_eV_per_atom": -1.123, "structure_is_from": "the Materials Project"}, {"formula": "NiS2", "space_group": "Pa-3", "share_of_atoms": 0.2, "formation_energy_eV_per_atom": -0.46, "structure_is_from": "the Materials Project"}], "energy_above_that_mixture_meV_per_atom": 5}, "notes_on_the_results": {"notes": ["DFT reaches this structure both by itself and after a learned potential has taken the relaxation's first steps. No distortion of lower symmetry was looked for, except any that an order of spins or orbitals brings, so the crystal may be unstable against one.", "Through its 4 S, Ni shares edges with 2 P. Through its 4 S, P shares an edge with 1 Ni. That count leaves out K.", "The formation energy is relative to bcc K, ferromagnetic fcc Ni, black P (measured enthalpies usually start from red P or else from white P, which lies higher) and orthorhombic S₈.", "The relaxed crystal is itself among the listed phases, one from OQMD.", "No moments survive from a start with parallel spins.", "The band gap is indirect, from the zone-boundary point k = (0.5, 0.5, 0.5) to the zone-boundary point k = (0.5, 0, 0). The least direct gap lies at the zone-boundary point k = (0.5, 0, 0). Here k is in the reciprocal axes of the conventional cell."], "on_the_method": {"known_error": "On compounds with a large volume per atom in our tests, it missed measured formation enthalpies by 0.06 eV per atom and volumes by 1.7% on average. Its competing phases and elements may have used any of our builds. Put on one zero, their energies agreed within 0.13 meV per atom in nine of ten, but about one magnetic run in fifty ended in another state."}}, "run_times": {"relaxation_and_ground_state": ["The learned potential PET-OMat, first guess at the structure, which DFT may not use (15 atoms): 9 s on 4 vCPUs (AMD EPYC).", "r²SCAN+rVV10 single point, 3 runs (15 atoms): from 8 s (120 k-points) to 10 s (24 k-points, spin-polarised) on 16 vCPUs (AMD EPYC), summing to 28 s.", "r²SCAN+rVV10 relaxation, 3 runs (15 atoms): from 6 s (18 k-points, 7 steps) to 17 s (24 k-points, 9 steps) on 16 vCPUs (AMD EPYC), summing to 30 s.", "r²SCAN+rVV10 single point with band energies, 2 runs (15 atoms, 24 k-points): 9 s (bands at 67 k-points) and 10 s (bands at 106 k-points) on 16 vCPUs (AMD EPYC).", "Together these used 21 vCPU-minutes."]}}